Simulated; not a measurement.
{"formula": "MgRh3O6", "space_group": "P2/m", "property": "magnetic ordering temperature, exchange couplings and magnons", "method": {"name": "r²SCAN linear response, with a classical Monte Carlo", "program": "The DFT code and UppASD 6.0.2"}, "notes": ["These values belong to the calculated collinear order, which may well not be the real one, and another order would have others.", "The spins are turned slightly, with all the electrons free to relax, and the energy is mapped on E = −Σ J e·e over pairs of unit vectors, so a positive J favours parallel spins.", "The model leaves out anisotropy, which can hold a collinear order against a small gain.", "The Curie–Weiss temperature is much rougher than an ordering temperature, and can have the wrong sign where couplings compete.", "A coupling's neighbours are the number of such pairs that an atom of its first site has, on average.", "An element's sites are numbered as they come in the structure.", "The remaining notes are on the crystal's structure and ground state.", "Without a U, r²SCAN can turn an insulating oxide or halide with moments into a metal.", "r²SCAN can give a metal moments that are too large, or that the real one lacks, and can choose the wrong order."], "caution": "Some of these results are doubtful; see the notes after them.", "values": {"curie_temperature_K": null, "mean_field_temperature_K": null, "curie_weiss_temperature_K": 60, "model_keeps_the_order": false, "magnon_bandwidth_meV": null, "mean_spins_by_hirshfeld_partitioning_μB": {"Rh3": 0.29}, "chief_couplings": [{"pair": "Rh3–Rh3", "distance_Å": 3.07, "neighbours": 2, "J_meV": 1.47}, {"pair": "Rh3–Rh3", "distance_Å": 6.06, "neighbours": 2, "J_meV": 1.14}, {"pair": "Rh3–Rh3", "distance_Å": 6.15, "neighbours": 2, "J_meV": -4.87}, {"pair": "Rh3–Rh3", "distance_Å": 6.79, "neighbours": 4, "J_meV": 2.72}, {"pair": "Rh3–Rh3", "distance_Å": 6.91, "neighbours": 4, "J_meV": 0.24}, {"pair": "Rh3–Rh3", "distance_Å": 9.22, "neighbours": 2, "J_meV": 2.34}, {"pair": "Rh3–Rh3", "distance_Å": 15.37, "neighbours": 2, "J_meV": -2.77}]}, "structure": {"cell": {"a": 6.056, "b": 3.074, "c": 6.189, "beta": 109.08}, "sites": [["Mg", "1a", 0, 0, 0], ["Rh", "1e", 0.5, 0.5, 0], ["Rh", "1f", 0, 0.5, 0.5], ["Rh", "1g", 0.5, 0, 0.5], ["O", "2m", 0.1846, 0, 0.4711], ["O", "2m", 0.4154, 0, 0.1674], ["O", "2n", 0.1404, 0.5, 0.8455]], "relaxed_in": "r²SCAN", "starting_structure": "a calculated one from the Alexandria database"}, "ground_state": {"method": "r²SCAN", "program": "dft", "energy_above_hull_meV_per_atom": 73, "magnetic_order": "ferrimagnetic"}, "notes_on_the_results": {"notes": ["No d or f shell in it has a moment of over 0.25 μB, so the model takes the atoms with the largest moments for its spins. Such moments needn't act as rigid spins, so its temperatures may be far off.", "An oxide or a halide without a gap is often a false metal, whose couplings can be far from the real crystal's.", "In this calculation it is a metal. The moments on Rh1 (0.25 μB) and Rh2 (0.25 μB) count as induced, and not as spins. Induced moments are by Hirshfeld's partitioning. The spins of Rh3 are given the atoms' own moments, by Hirshfeld's partitioning, since the DFT code's figure for the moment that turns with each is much smaller, or of the other sign. The magnons depend on that choice, and are rough.", "All of one atom's couplings add up to: Rh3 +15.4 meV. The model fades them out between 12 and 24 Å, and each sum is of the faded ones, though the chief couplings are given whole.", "Cooling periodic samples in UppASD finds nothing that counts as another order, but minimising the model's energy in our own scripts finds a coplanar state, such as a spiral, 0.60 meV per spin below this order. That gain is 7.2% of that state's energy. In that state the Rh3–Rh3 pairs at 6.15 Å that are parallel in this order have a mean cosine of −0.78, and the Rh3–Rh3 pairs at 15.37 Å that are parallel in this order have a mean cosine of −1.00.", "In a classical Monte Carlo (UppASD) a sample that wasn't shaped for the lower state orders at 23 K, against 61 K in mean field. Since that state isn't the collinear order that was calculated, neither of its temperatures is given as a value. Couplings from small turns may not hold so far from the calculated order, so they suggest only that turning some spins would lower it. Moments this small change their size as they turn, which the model leaves out, so the temperatures may be wrong by a factor of two or more.", "The response is on a k-mesh of 768 points, with a smearing of 0.1 eV.", "A metal's distant couplings converge slowly. In our test on 142 metals of up to 16 atoms, by the force theorem, a k-mesh 1.5 times as fine, with the couplings faded out by 36 Å, changed the mean-field temperature by a median 1%. It changed those stiffnesses and magnon speeds that we would give as values by a median 3%, and one in ten by over 14%, and it reversed the order's stability against small turns in 9 of the metals."]}, "run_times": {"this_property": ["r²SCAN single point (10 atoms, 144 k-points, spin-polarised, light settings): 13 s on 4 vCPUs (AMD EPYC).", "r²SCAN single point with exchange couplings (10 atoms, 768 k-points, spin-polarised): 10 min on 8 vCPUs (Intel Xeon).", "UppASD, classical Heisenberg Monte Carlo temperature scan with the model's ground state (1 spin and 262 couplings per cell, supercells of some thousands of spins): 5.0 min on 2 vCPUs (AMD EPYC).", "Together these used 95 vCPU-minutes."]}}